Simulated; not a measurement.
{"formula": "TbPt2Si", "space_group": "Pnma", "property": "surface energy and work function", "of": {"face": "(0 1 0)", "termination": "Pt, with TbSi at 1.38 Å beneath it as cut"}, "method": {"name": "r²SCAN on a slab", "program": "our DFT code", "known_error": "In our r²SCAN tests, work functions were 0.2 eV too low on average and up to 0.7 (37 faces of 16 crystals), and five elements' mean surface energies within 21% of measurement; compounds' are untested."}, "notes": ["The surface stress is rough: in our test on one face of a metal, it went from 0.8 to 1.9 N/m with the mesh and the thickness.", "The cut breaks 19.8 Tb–Pt (2.98 to 3.00 Å), 14.8 Pt–Pt (2.91 to 3.03 Å) and 9.9 Pt–Si (2.47 Å) bonds per nm², for the two new faces together.", "The slab is bare and stoichiometric. A learned potential (PET-OMat) chose its cut and starting positions, from which r²SCAN relaxed it. A reconstruction may have been missed, and no other thickness was tried.", "The values leave out spin–orbit coupling.", "The remaining notes are on the crystal's structure and ground state.", "Tb is calculated as trivalent, with its 4f electrons held in the core, so their moment and levels are left out. Its PAW file is pslibrary's, regenerated with an added f projector that was set by agreement with VASP.", "The ground state's values with spin–orbit coupling are our DFT code's without it, plus the changes that VASP finds in r²SCAN, since our DFT code can't add it with our PAW files that hold 4f electrons in the core."], "values": {"surface_energy_J_per_m2": 1.85, "work_function_eV": 4.29, "tensile_surface_stress_averaged_over_directions_N_per_m": -1.4, "outer_atoms_move_out_from_slab_middle_A": {"Pt": -0.2}}, "structure": {"cell": {"a": 7.32, "b": 6.916, "c": 5.531}, "sites": [["Tb", "4c", 0.0266, 0.25, 0.138], ["Pt", "8d", 0.1802, 0.051, 0.5907], ["Si", "4c", 0.378, 0.25, 0.862]], "relaxed_in": "r²SCAN", "starting_structure": "a calculated one from the Materials Project", "slab": {"atoms": 32, "thickness_A": 13.8, "surface_cell": {"a": 5.53, "b": 7.32, "gamma": 90.0}}}, "ground_state": {"method": "r²SCAN", "program": "our DFT code", "energy_above_hull_meV_per_atom": 0, "magnetic_order_without_4f_moments": "none"}, "notes_on_the_results": {"notes": ["Another cut of this face gives 1.84 J/m², as the mean of its two sides.", "Another cut of this face gives 1.86 J/m², as the mean of its two sides."]}, "run_times": {"this_property": ["The learned potential PET-OMat, first guess at the structure, which DFT may not use (16 atoms): 11 s on 4 vCPUs (AMD EPYC).", "The learned potential PET-OMat, screening and relaxations of candidate slabs, 3 runs (at most 112 atoms): from 56 s (1 face) to 3.7 min (13 faces) on 16 vCPUs (AMD EPYC), summing to 5.7 min.", "Our DFT code, r²SCAN relaxation in a fixed cell, 5 runs (cell with vacuum): from 26 s to 3.4 min (both of those: 32 atoms, 35 k-points, 6 steps) on 16 vCPUs, summing to 8.3 min.", "Our DFT code, r²SCAN single point, 8 runs: from 22 s (16 atoms, 800 k-points) to 1.8 min (32 atoms, 80 k-points, cell with vacuum) on 16 vCPUs, summing to 6.8 min.", "Together these used 5.5 vCPU-hours.", "These runs were for 5 cuts of its faces together."]}}